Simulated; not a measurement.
{"formula": "K2ZrSnTe4", "space_group": "P2/m", "property": "Bader charges", "method": {"name": "r²SCAN+rVV10, with Bader's analysis of the density", "program": "our DFT code", "known_error": "In our tests on over 100 crystals, our DFT code's and VASP's mean charges of an element differed by 0.01 e in the median, and by about 0.3 e at most, in perchlorates, where our DFT code's match a calculation with all the electrons."}, "notes": ["Sites are numbered by element in the order of the structure's list, and are given only where an element's atoms differ by 0.05 e or more.", "A Bader charge is not an oxidation state: in a salt it's usually smaller, and in an alloy it also counts how the atoms share the space.", "Our own script averages the atoms' charges, and gives any maximum of the density on a bond between two like atoms of a non-metal or metalloid to those atoms.", "Electrons between the atoms, as in an electride, count as an atom's unless the density has a maximum there.", "The values leave out spin–orbit coupling."], "caution": "The crystal's structure or ground state is in some doubt; see the notes after the results.", "structure": {"cell": {"a": 7.79, "b": 4.358, "c": 8.331, "beta": 106.6}, "sites": [["K", "1a", 0, 0, 0], ["K", "1e", 0.5, 0.5, 0], ["Zr", "1f", 0, 0.5, 0.5], ["Sn", "1g", 0.5, 0, 0.5], ["Te", "2m", 0.2198, 0, 0.7009], ["Te", "2n", 0.2444, 0.5, 0.2938]], "relaxed_in": "r²SCAN+rVV10", "starting_structure": "a calculated one from the Alexandria database"}, "values": {"mean_charges_e": {"K": 0.78, "Zr": 1.81, "Sn": 0.78, "Te": -1.04}, "charges_of_unlike_sites_e": {"Te1": -1.07, "Te2": -1.01}, "mean_basin_volumes_Å3": {"K": 22.5, "Zr": 15.9, "Sn": 24.5, "Te": 46.4}}, "ground_state": {"method": "r²SCAN+rVV10", "program": "our DFT code", "energy_above_hull_meV_per_atom": 0, "magnetic_order": "none"}, "notes_on_the_results": {"notes": ["The remaining notes are on the crystal's structure and ground state.", "The ground state's bands, in r²SCAN+rVV10, touch or overlap only slightly, and that functional can close a real gap."]}, "run_times": {"this_property": ["Our DFT code, r²SCAN+rVV10 single point with Bader charges (8 atoms, 320 k-points): 14 s on 16 vCPUs (AMD EPYC)."]}}